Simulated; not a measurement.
{"formula": "SbI3", "space_group": "R-3", "property": "point defect", "of": {"defect": "O on I's site"}, "method": {"name": "HSE06 supercell at one k-point, with the atoms held where r²SCAN+rVV10 left them after a search in PBEsol, and corrected for its size", "program": "VASP 6.6.1, with our DFT code for the band gap and the permittivities, and pydefect 0.10.1 for the correction"}, "notes": ["Charges from +1 to −1 were calculated, in a supercell of 48 atoms whose images lie 13.3 Å apart. There, at one mean-value k-point, away from Γ, VASP relaxed nine defect structures with PBEsol, and then, with r²SCAN+rVV10, the best at each charge that the defect held. A relaxation stops, often at its first step in the second functional, once it is predicted to gain under 4 meV more in the first or 8 meV in the second, and that gain is counted. One that runs out of steps may have up to 50 meV left. The size correction (after Kumagai and Oba) uses a static permittivity of 7 to 22 by axis.", "Only the nearest neighbours are listed, so longer bonds may be left out.", "The remaining notes are on the crystal's structure and ground state.", "The gap of a halide in r²SCAN+rVV10 is typically 25 to 35% too narrow, by our tests.", "With spin–orbit coupling a gap in r²SCAN+rVV10 is usually too narrow, so it needn't be nearer the real one than the gap without."], "caution": "Some of these results are doubtful; see the notes after them.", "values": {"host_band_gap_eV": 2.61, "stable_charges": [0, -1], "transition_levels": [{"charges": "0/-1", "above_valence_band_eV": null, "below_conduction_band_eV": null}]}, "structure": {"cell": {"a": 7.424, "c": 20.703}, "sites": [["Sb", "6c", 0, 0, 0.1683], ["I", "18f", 0.0058, 0.3366, 0.919]], "relaxed_in": "r²SCAN+rVV10", "starting_structure": "a measured one from the Crystallography Open Database"}, "ground_state": {"method": "r²SCAN+rVV10", "program": "our DFT code", "energy_above_hull_meV_per_atom": 0, "magnetic_order": "none"}, "notes_on_the_results": {"notes": ["VASP then ran HSE06 on three of the defect's structures and on the perfect cell, with the atoms held. Those are the states that were stable in r²SCAN or might become so, and the hybrid hasn't tested any other charge. The valence-band top is the perfect cell's highest level, moved by r²SCAN's step from its k-point to the true top, and the gap of 2.6 eV is HSE06's by our DFT code. These values leave out spin–orbit coupling, which narrows the ground state's gap by 0.41 eV.", "A carrier that is widely spread in r²SCAN isn't shown to be localised in the hybrid. In so small a cell its exchange with itself and the size correction then make its level too deep, so that isn't settled. In our tests such acceptors came out 0.15 to 0.35 eV deeper than measured.", "As the Fermi level rises through the gap, the defect's charge goes from 0 to −1. (0/−1) isn't settled, and came out 0.14 eV above the valence-band top and 2.48 eV below the conduction-band bottom. No positive state was found to be stable in the gap (though the crossing (+1/0) lies only 0.01 eV inside the valence band).", "Counting from the valence-band top, the study from r²SCAN+rVV10's energies, in the same gap, has (0/−1) not settled.", "At a charge of −1, it has 2 Sb at 2.00 to 2.03 Å, where I had 2 Sb at 3.00 to 3.07 Å, and lies 1.0 Å off the site. At a charge of 0, with one unpaired electron and 48% of the atoms' spin on four I, one Sb and one O, it has 2 Sb at 1.99 to 2.03 Å, where I had 2 Sb at 3.00 to 3.07 Å, and lies 1.2 Å off the site.", "At a charge of −1, HSE06 leaves a force of 0.7 eV/Å, net of any in the perfect cell, on an atom, so that state might gain up to some tenths of an eV by relaxing. At a charge of 0 the structure wasn't relaxed in the hybrid, and may spread the hole too far in so polar a crystal, so its level may be deeper.", "HSE06 often makes so wide a gap too narrow, by a few tenths of an eV or, in the widest, by over 2 eV, so levels may lie further from one edge or both than is given, and one just inside the true gap may be missed."], "on_the_method": {"known_error": "Only two deep acceptors' levels were checked, which were 0.06 and 0.13 eV deeper than measured."}}, "run_times": {"this_property": ["Our DFT code, r²SCAN single point, 2 runs (8 atoms): 9 s (3×3×3 k-mesh) and 13 s (5×5×5 k-mesh) on 4 vCPUs (AMD EPYC).", "Our DFT code, r²SCAN single point with band energies, 3 runs (8 atoms, 3×3×3 k-mesh): from 11 s (bands at 15 k-points) to 17 s (bands at 51 k-points) on 4 vCPUs (AMD EPYC), summing to 43 s.", "Our DFT code, HSE06 single point with band energies (8 atoms, 3×3×3 k-mesh, bands at 6 k-points): 50 s on 16 vCPUs (AMD EPYC).", "Our DFT code, r²SCAN single point with band energies (8 atoms, 4×4×4 k-mesh, bands at 4 k-points): 12 s on 4 vCPUs (AMD EPYC).", "Our DFT code, r²SCAN DFPT Γ-point phonons, permittivity and Born charges with their ground state (8 atoms, 4×4×4 k-mesh, further k-points of its own for the field's response): 23 s on 16 vCPUs (AMD EPYC).", "pydefect, finite-size charge corrections, 13 runs: 2 s each on 4 vCPUs, summing to 26 s.", "Its runs, timed or not, include those on the perfect crystal, and the semilocal search for the defect's structures."]}}